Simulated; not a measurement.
{"formula": "SrHfSi3O9", "space_group": "P-6c2", "property": "point defect", "of": {"defect": "Nb on Hf's site"}, "method": {"name": "r²SCAN supercell at one k-point, searched from several starting structures in PBEsol, relaxed in VASP, given its energies by single points in our DFT code, corrected for its size, and set against HSE06's band edges", "program": "VASP 6.6.1 for the supercells' structures, with our DFT code for their energies, our DFT code for the band edges and the permittivity, and pydefect 0.10.1 for the correction", "known_error": "Twenty donors' levels were 0.15 eV from measured ones on average, but the seven deeper than 0.1 eV were 0.4 off and the worst 1.4; formation energies were 0.5 eV off for Schottky and Frenkel pairs, nearly all in halides, and a like calculation of neutral oxygen vacancies was 0.8 eV off. All those tests but the oxygen vacancies' had VASP's energies for the supercells, and not our DFT code's. The cells weren't relaxed again in our DFT code, which would usually change the energies only slightly. A capture's relaxation and emission peak are more sensitive to that."}, "notes": ["Where Nb has a partly filled d or f shell, its levels are less sure, since r²SCAN misplaces such a shell.", "Each charge's spin was chosen at a k-point that splits degenerate levels, and in PBEsol unless another came close there, so a higher one may be the true one. Only the nearest neighbours are listed, so longer bonds may be left out. HSE06 often makes so wide a gap too narrow, by a few tenths of an eV or, in the widest, by over 2 eV, so levels may lie further from one edge or both than is given, and one just inside the true gap may be missed. The edges' error also passes into the formation energies of charged states, and of those with a shallow or localised carrier.", "The remaining notes are on the crystal's structure and ground state.", "The gap in r²SCAN is typically 20 to 30% too narrow, by our tests."], "caution": "Some of these results are doubtful; see the notes after them.", "structure": {"cell": {"a": 6.622, "c": 10.036}, "sites": [["Sr", "2a", 0, 0, 0], ["Hf", "2c", "1/3", "2/3", 0], ["Si", "6k", 0.4333, 0.052, 0.25], ["O", "6k", 0.419, 0.2912, 0.25], ["O", "12l", 0.0877, 0.394, 0.1157]], "relaxed_in": "r²SCAN", "starting_structure": "a guess, made by putting other elements into another crystal's structure, and relaxing or resizing it with learned potentials"}, "values": {"host_band_gap_eV": 6.54, "stable_charges": [1, 0, -1], "transition_levels": [{"charges": "+1/0", "above_valence_band_eV": 4.24, "below_conduction_band_eV": 2.31}, {"charges": "0/-1", "above_valence_band_eV": 5.45, "below_conduction_band_eV": 1.09}], "formation_energy_with_fermi_level_at_valence_band_top_eV": {"+1": -3.66, "0": 0.58, "-1": 6.03, "-2": 13.32}, "formation_energy_with_fermi_level_in_mid_gap_eV": -0.38, "growth_for_these_energies": {"favours_the_defect": "most", "chemical_potentials_from_elements_at_0_K_eV": {"Nb": -0.75, "Hf": -3.9}, "in_equilibrium_with": ["solid SiO₂ from the Materials Project", "solid SrHfSi₂O₇ from OQMD", "solid SrNb₈O₁₄ from the Materials Project", "solid SrNb₂O₆ from the Materials Project", "solid SrSiO₃ from the Materials Project"]}, "unpaired_electrons": {"+1": 0, "0": 1, "-1": 2}, "capture_of_a_carrier": {"charge_before": 0, "captures": "hole", "zero_phonon_line_eV": 4.24, "relaxation_energy_eV": null, "mean_phonon_energy_meV": null, "huang_rhys_factor": null, "classical_barrier_to_nonradiative_capture_eV": null, "emission_peak_if_radiative_eV": null, "emission_width_at_300_K_eV": null}}, "ground_state": {"method": "r²SCAN", "program": "our DFT code", "energy_above_hull_meV_per_atom": 2, "magnetic_order": "none"}, "notes_on_the_results": {"notes": ["Charges from +1 to −3 were calculated, in a supercell of 84 atoms whose images lie 10.0 Å apart. There, at one mean-value k-point, away from Γ, VASP relaxed 18 defect structures with PBEsol, and then, with r²SCAN, the best at each charge that the defect held. A relaxation stops, often at its first step in the second functional, once it is predicted to gain under 4 meV more in the first or 8 meV in the second, and that gain is counted. One that runs out of steps may have up to 50 meV left. The size correction (after Kumagai and Oba) uses a static permittivity of 8.3.", "Aligned by the mean electrostatic potential, HSE06's valence-band top lies 0.81 eV below r²SCAN's, and its conduction-band bottom 0.33 eV above r²SCAN's, whose gap is 5.40 eV with the supercell's settings. These values leave out spin–orbit coupling, which hardly changes the ground state's gap. Unless it is said below, a deep level stays put while those edges move, so its depth changes by that edge's shift.", "The formation energies and levels are from single points in our DFT code with r²SCAN, at the same k-point, on the structures that VASP relaxed: the perfect cell's and the defect's at charges of +1, 0, −1, −2 and −3. The elements' energies are our DFT code's too, as the chemical potentials are. The structures, the spins, the orbitals that decide which states count and the relaxation that follows a capture are VASP's. So are r²SCAN's own gap and band edges above, and the energy by which the perfect crystal traps a carrier, which therefore compares only roughly with the energies here.", "At a charge of +1, it has 6 O at 2.00 Å, where Hf had 6 O at 2.08 Å. At a charge of 0, with one unpaired electron and 93% of the atoms' spin on one Nb, it has 6 O at 2.07 Å, where Hf had 6 O at 2.08 Å. At a charge of −1, with two unpaired electrons and 95% of the atoms' spin on one Nb, it has 6 O at 2.13 to 2.21 Å, where Hf had 6 O at 2.08 Å.", "These energies put the crystal 2 meV per atom above its competing phases of other formulas, which is within the functional's error, so it is taken as level with them, which narrows the chemical potentials' range or fixes them.", "At a charge of 0 the defect can capture a hole from the valence-band top, which frees 4.24 eV. The energy that the atoms then give to phonons is too sensitive to the small forces that were left on the initial structure, so it isn't given, and nor is what follows from it. Any error in HSE06's gap passes into these energies. Transitions within Nb's own d or f shells weren't calculated. The hole is taken from its band's edge, though by this method it first traps itself in this crystal, by 0.81 eV, which would lower the zero-phonon line by as much.", "With the Fermi level at the valence-band top, the formation energy is 20.73 eV at a charge of −3. By these runs that charge is never stable, and in a larger cell the defect may not keep it.", "O₂ is taken as no richer than at 1000 K and 1 bar, and all else is at 0 K. With the Fermi level less than 3.66 eV above the valence-band top, or less than 0.51 eV below the conduction-band bottom, its energy is below zero, so it would form until it had pushed the Fermi level back."]}, "run_times": {"this_property": ["Our DFT code, r²SCAN single point (28 atoms, 48 k-points): 16 s on 4 vCPUs (Intel Xeon).", "Our DFT code, HSE06 single point with band energies (28 atoms, 18 k-points, bands at 1 k-point): 89 s on 16 vCPUs (Intel Xeon).", "Our DFT code, r²SCAN single point with band energies (28 atoms, 75 k-points, bands at 4 k-points): 23 s on 4 vCPUs (Intel Xeon).", "Our DFT code, r²SCAN DFPT Γ-point phonons, permittivity and Born charges with their ground state (28 atoms, 48 k-points, further k-points of its own for the field's response): 80 s on 16 vCPUs (AMD EPYC).", "pydefect, finite-size charge corrections, 21 runs: 2 to 3 s each on 4 vCPUs, summing to 54 s.", "Our DFT code, r²SCAN single point, 6 runs (84 atoms, 1 k-point): from 18 s to 2.5 min (spin-polarised) on 4 vCPUs (Intel Xeon), summing to 8.1 min.", "Its runs, timed or not, include those on the perfect crystal, and any on an element, but not those behind its hull of competing phases."]}}